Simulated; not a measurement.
{"formula": "SnO2", "space_group": "Pbcn", "property": "lattice thermal conductivity", "of": {"temperature_K": 300}, "method": {"name": "the phonons' Boltzmann equation with three-phonon, four-phonon and isotope scattering, and wave-like tunnelling between branches, on forces from r²SCAN", "program": "The DFT code, phono3py 4.13 and FourPhonon 1.3, with our own scripts for the force constants", "known_error": "In our test of r²SCAN near 300 K on 44 crystals that are bonded in three dimensions, it lay typically 13% above single crystals' measured values and 50% above polycrystals', and one in ten was off by a factor of 2."}, "notes": ["The conductivity is a mean over directions, for the perfect lattice as it is at 0 K, whether or not that survives to this temperature.", "The force constants were fitted to the forces in 118 randomly displaced supercells, with Born charges found by perturbation theory with r²SCAN.", "The strongest bonds set the cubic forces' share, which says little of a loosely held atom.", "The carriers' medians are weighted by the heat that each mode carries, and that of the free path needn't be the product of the other two. These medians follow whichever modes still carry the heat, so more scattering can raise them.", "Branches are counted from the lowest at each wavevector.", "The phonons' mesh has 729 wavevectors, and a listed mode's share of the heat is that of all its equivalent wavevectors together. The modes nearest Γ also stand for the longer waves that the mesh misses, so their shares, and those of the lowest frequencies, depend on the mesh.", "Tunnelling between branches is in the conductivity, and is left out of the shares of the heat and of the medians.", "The grains' walls are taken to scatter every phonon. The values by axis within one grain have the bulk crystal's tunnelling.", "Wavevectors q are in the reciprocal axes of the conventional cell.", "The values leave out spin–orbit coupling.", "The remaining notes are on the crystal's structure and ground state.", "The gap of an oxide of Zn, Cd, In or tetravalent Sn in r²SCAN is often half the real one."], "structure": {"cell": {"a": 4.731, "b": 5.745, "c": 5.239}, "sites": [["Sn", "4c", 0, 0.1651, 0.25], ["O", "8d", 0.2298, 0.1077, 0.5789]], "relaxed_in": "r²SCAN", "starting_structure": "a calculated one from the Open Quantum Materials Database"}, "values": {"conductivity_W_per_m_K": 28, "conductivity_by_axis_W_per_m_K": {"a": 27, "b": 25, "c": 31}, "isotopically_pure_conductivity_W_per_m_K": 29, "conductivity_in_100_nm_grains_W_per_m_K": 14, "conductivity_by_axis_within_one_100_nm_grain_W_per_m_K": {"a": 14, "b": 12, "c": 16}, "frequency_below_which_heat_is_carried_in_100_nm_grains_cm-1": {"50%": 116, "90%": 290}, "percent_of_heat_by_the_lowest_three_branches_in_100_nm_grains": 58, "lattice_thermal_diffusivity_mm2_per_s": 11, "isochoric_heat_capacity_MJ_per_m3_K": 2.58, "heat_carriers": {"median_free_path_nm": 94, "median_speed_km_per_s": 3.3, "median_lifetime_ps": 26, "percent_of_heat_capacity_that_carries_half_the_heat": 1.4}, "frequency_below_which_heat_is_carried_cm-1": {"50%": 81, "90%": 217}, "percent_of_heat_by_frequency_cm-1": {"0 to 50": 27, "50 to 100": 37, "100 to 150": 18, "150 to 200": 7, "200 to 250": 4, "250 to 300": 3, "over 300": 5}, "percent_of_heat_by_branch": {"1": 29, "2": 22, "3": 25, "4": 3, "5": 2, "6": 3, "7 to 36": 15}, "modes_that_carry_the_most_heat": [{"branch": 3, "at": "q = (0, 0, 1/9)", "equivalent_wavevectors": 2, "frequency_cm-1": 49, "speed_km_per_s": 6.7, "lifetime_ps": 120, "percent_of_heat": 3.0}, {"branch": 3, "at": "q = (0, 1/9, 0)", "equivalent_wavevectors": 2, "frequency_cm-1": 42, "speed_km_per_s": 6.3, "lifetime_ps": 130, "percent_of_heat": 2.4}, {"branch": 3, "at": "q = (1/9, 0, 0)", "equivalent_wavevectors": 2, "frequency_cm-1": 49, "speed_km_per_s": 6.1, "lifetime_ps": 100, "percent_of_heat": 2.4}, {"branch": 3, "at": "q = (0, 1/9, 1/9)", "equivalent_wavevectors": 4, "frequency_cm-1": 62, "speed_km_per_s": 6.3, "lifetime_ps": 62, "percent_of_heat": 2.1}, {"branch": 3, "at": "q = (1/9, 0, 1/9)", "equivalent_wavevectors": 4, "frequency_cm-1": 72, "speed_km_per_s": 6.5, "lifetime_ps": 48, "percent_of_heat": 1.9}, {"branch": 3, "at": "q = (1/9, 1/9, 1/9)", "equivalent_wavevectors": 8, "frequency_cm-1": 84, "speed_km_per_s": 6.3, "lifetime_ps": 29, "percent_of_heat": 1.9}, {"branch": 1, "at": "q = (0, 1/9, 1/9)", "equivalent_wavevectors": 4, "frequency_cm-1": 35, "speed_km_per_s": 3.6, "lifetime_ps": 140, "percent_of_heat": 1.7}, {"branch": 1, "at": "q = (1/9, 1/9, 1/9)", "equivalent_wavevectors": 8, "frequency_cm-1": 37, "speed_km_per_s": 3.0, "lifetime_ps": 100, "percent_of_heat": 1.5}], "heat_capacity_weighted_anharmonic_linewidth_percent_of_frequency": 0.7, "cubic_forces_at_classical_thermal_displacements_percent_of_harmonic": 13, "four_phonon_percent_of_heat_carrying_phonons_scattering": 2, "tunnelling_percent_of_conductivity": 1}, "measured": ["Measured on SnO2 (P42/mnm): thermal conductivity 30.3 W/(m K) (ceramic, 311 K, 98% SnO2, bulk density 6.62 g/cm3).", "Measured on SnO2 (rutile, P42/mnm): thermal conductivity 55 W/(m K) (in the basal plane).", "Measured on SnO2 (P42/mnm): thermal conductivity 98 W/(m K) (along c, 300 K).", "Measured on SnO2 (P42/mnm): thermal conductivity 0.302 W/(cm K), or 30.2 W/(m K) (ceramic, 310.5 K, 98 wt% SnO2, bulk density 6.56 g/cm3).", "Measured on SnO2 (tetragonal, P42/mnm): thermal conductivity 51.4 W/(m K) (single crystal, along c, 298 K, laser flash)."], "ground_state": {"method": "r²SCAN", "program": "dft", "energy_above_hull_meV_per_atom": 17, "magnetic_order": "none"}, "notes_on_the_results": {"notes": ["The conductivity would be 3% higher without four-phonon scattering, and unchanged in the relaxation-time approximation.", "Our own correction for the longest sound waves, which phono3py's mesh samples poorly, gives 12% of the conductivity.", "By the fitted force constants, the lowest optical mode at Γ is 145 cm⁻¹, moving the atoms mostly along b, with 93% of its kinetic energy on Sn; and the lowest mode of the waves that double the cell, at q = (1/2, 1/2, 0), is 88 cm⁻¹, with 91% of its kinetic energy on Sn.", "A separate calculation of its harmonic spectrum, by frozen waves, found no imaginary mode at its own wavevectors.", "The remaining notes are on the crystal's structure and ground state.", "The crystal lies 17 meV per atom above another structure of this formula, one from the Materials Project in space group P4_2/mnm."]}, "run_times": {"this_property": ["Drawing of randomly displaced supercells: 2 s on 4 vCPUs (AMD EPYC).", "r²SCAN single point, 36 runs: from 8 s (60 atoms, 2×2×2 k-mesh) to 15 s (60 atoms, 12 k-points) on 16 vCPUs (AMD EPYC), summing to 6.1 min.", "r²SCAN single point, 86 runs: from 10 s (36 atoms, 12 k-points) to 35 s (60 atoms, 6 k-points) on 4 vCPUs, summing to 27 min.", "r²SCAN DFPT permittivity and Born charges with their ground state (12 atoms, 120 k-points, further k-points of its own for the field's response): 25 s on 16 vCPUs (AMD EPYC).", "phono3py and FourPhonon, phonon Boltzmann transport with three-phonon scattering and randomly sampled four-phonon processes, after a fit of force constants to given forces (12 atoms, 729 three-phonon q-points): 4.0 min on 16 vCPUs (Intel Xeon).", "Together these used 4.6 vCPU-hours."]}}